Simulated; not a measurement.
{"formula": "RbCrReO6", "space_group": "C2", "property": "refractive index and optical absorption", "method": {"name": "r²SCAN+U by independent particles, moved to HSE06's gap, without excitons, local fields, phonons or spin–orbit coupling", "program": "dft", "known_error": "We have no test on magnets, and in our tests on 54 other crystals with direct gaps over 1.2 eV, it missed the refractive index measured below the gap by 3% on average."}, "notes": ["The onsets share the error of HSE06's gap. In our tests on 44 magnetic insulators of 3d metals, HSE06 missed the measured gap, mostly an edge of absorption, by 0.7 eV on average, and was usually too wide.", "Coordinates of k are in the reciprocal axes of the conventional cell.", "The remaining notes are on the crystal's structure and ground state.", "In our tests on oxides, the gap in r²SCAN with a U missed measured ones by 0.5 eV on average, and was about as often too wide as too narrow.", "r²SCAN+U can choose the wrong magnetic order, or give one to a crystal that really has none."], "caution": "Some of these results are doubtful; see the notes after them.", "values": {"refractive_index_at_long_wavelengths": 2.14, "electronic_permittivity": 4.58, "refractive_index_at_589_nm": 2.31, "refractive_index_at_589_nm_by_polarisation": {"at 13° from c": 2.01, "along b": 2.45, "at 15° from a": 2.45}, "birefringence_at_long_wavelengths": 0.316, "birefringence_at_589_nm": 0.442, "abbe_number": null, "onset_of_direct_absorption_at_1_per_μm_eV": 2.6, "onset_above_band_gap_eV": 0.0, "onset_of_direct_absorption_at_10_per_μm_eV": 2.6, "direct_absorption_at_589_nm_per_μm": 0, "efficiency_of_an_ideal_solar_cell_0.5_μm_thick_by_direct_absorption_percent": 10.4}, "structure": {"cell": {"a": 4.983, "b": 9.115, "c": 6.188, "beta": 92.09}, "sites": [["Rb", "2a", 0, 0, 0], ["Cr", "2b", 0, 0.3481, 0.5], ["Re", "2b", 0, 0.6687, 0.5], ["O", "4c", 0.12, 0.5069, 0.3394], ["O", "4c", 0.2092, 0.7939, 0.3237], ["O", "4c", 0.2165, 0.2111, 0.3167]], "relaxed_in": "r²SCAN+U (U = 1 eV on Cr)", "starting_structure": "a calculated one from the Alexandria database"}, "ground_state": {"method": "r²SCAN+U", "program": "dft", "energy_above_hull_meV_per_atom": 180, "magnetic_order": "ferromagnetic", "kind_of_order_is_decided_in_this_method": false}, "notes_on_the_results": {"notes": ["Every transition is moved up by 1.40 eV, which makes the least direct gap 2.60 eV, as in HSE06. That is also its band gap.", "The transition across r²SCAN+U's least direct gap, at the zone-boundary point k = (0.5, 0.5, −0.5), is weak: its Kane energy 2|p|²/m is 0.34 eV, as a mean over polarisations. No transition at that point up to 3.0 eV higher has a mean Kane energy of 1 eV. But absorption is strong just above that gap, so the transition across the least direct gap doesn't describe the edge.", "Some polarisation reaches 1 per μm at 2.60 eV, and at 3.33 eV all of them do, a spread of 0.73 eV. The first polarisation lies along b and the last at 6° from c, 90° apart.", "Up to 10 eV, the mean ε₂, smoothed by 0.1 eV, has 5 peaks, of which the lowest in energy and the most prominent are 2.4 at 3.5 eV, 5.4 at 5.5 eV, 4.9 at 6.6 eV and 4.1 at 7.5 eV.", "The mean index rises by 0.4882 from 656 to 486 nm, for an Abbe number of 2.7, which doesn't count, since the crystal absorbs at or near those wavelengths.", "Sunlight (AM1.5G) offers 5.0 mA/cm² above the band gap of 2.60 eV, of which a film 500 nm thick on a mirror, with no reflection at its front, absorbs 4.9. With only the radiative loss of a perfect absorber with that gap, a film's efficiency would be 10.4%. That is as uncertain as the absorption near the edge.", "The shift exceeds the gap that it corrects, so the strength of the absorption near the edge is uncertain. Where that absorption is strong, the index is uncertain too, even at long wavelengths. In a magnet one shift for all transitions is crude, and those within an ion's own shell, which colour many such crystals, are missing. If p, d or f levels of Re form a band edge, spin–orbit coupling mixes them, which can brighten a weak or forbidden transition, though not one that parity forbids, and can shrink the spread between polarisations.", "The remaining notes are on the crystal's structure and ground state.", "The magnetic order is undecided, since the lowest states are too close to rank with confidence."]}, "run_times": {"this_property": ["HSE06 single point with band energies (9 atoms, 75 k-points, bands at 7 k-points, spin-polarised): 19 s on 16 vCPUs (AMD EPYC).", "r²SCAN+U single point with independent-particle optics (9 atoms, 320 k-points, 80-point k-mesh for the optics, 78 bands, k·p interpolation between the k-points, spin-polarised): 21 s on 16 vCPUs (AMD EPYC).", "r²SCAN+U single point with independent-particle optics (9 atoms, 320 k-points, 1 k-point for the optics, 23 empty bands, spin-polarised): 27 s on 16 vCPUs (AMD EPYC).", "Together these used 18 vCPU-minutes."]}}